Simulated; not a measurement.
{"formula": "Sr3ScIrO6", "space_group": "R-3c", "property": "electric field gradients and quadrupole couplings", "method": {"name": "r²SCAN", "program": "dft", "known_error": "These runs use's own PAW data, which differ from the ground state's."}, "notes": ["The gradients are for atoms at rest. Vzz is the tensor's principal value of largest size. A coupling is the size of eQVzz/h, for the isotope's tabulated quadrupole moment Q (Stone, IAEA, INDC(NDS)-0833, 2021).", "Spin–orbit coupling is left out, which can move the gradients at and beside Ir. In our tests it moved some heavy elements' by next to nothing, and Bi's in Bi₂Se₃ by over half.", "The remaining notes are on the crystal's structure and ground state.", "In our tests on compounds of Rh, Ir, Pd, Pt or Au with oxygen or a halogen, the gap in r²SCAN was typically 30 to 50% narrower than HSE06's, which may itself be too wide.", "With spin–orbit coupling a gap in r²SCAN is usually too narrow, so it needn't be nearer the real one than the gap without."], "values": {"sites": {"Sr": {"Vzz_1e21_V_per_m2": 4.19, "asymmetry": 0.53, "isotope": "87Sr", "quadrupole_coupling_size_MHz": 30.9, "highest_NQR_line_MHz": 5.03}, "Sc": {"Vzz_1e21_V_per_m2": -5.66, "asymmetry": 0.0, "isotope": "45Sc", "quadrupole_coupling_size_MHz": 30.1, "highest_NQR_line_MHz": 6.45}, "Ir": {"Vzz_1e21_V_per_m2": 4.58, "asymmetry": 0.0, "Vzz_axis": "along c", "isotope": "191Ir", "quadrupole_coupling_size_MHz": 90.4, "highest_NQR_line_MHz": 45.2}, "O": {"Vzz_1e21_V_per_m2": 7.62, "asymmetry": 0.13, "isotope": "17O", "quadrupole_coupling_size_MHz": 4.72, "highest_NQR_line_MHz": 1.41}}}, "structure": {"cell": {"a": 9.674, "c": 11.141}, "sites": [["Sr", "18e", 0.3692, 0, 0.25], ["Sc", "6a", 0, 0, 0.25], ["Ir", "6b", 0, 0, 0], ["O", "36f", 0.0198, 0.1731, 0.3799]], "relaxed_in": "r²SCAN", "starting_structure": "a guess, made by putting other elements into another crystal's structure, and relaxing or resizing it with learned potentials"}, "ground_state": {"method": "r²SCAN", "program": "dft", "energy_above_hull_meV_per_atom": 0, "magnetic_order": "none"}, "notes_on_the_results": {"notes": ["By Löwdin's projections in the DFT code, Ir's d orbitals hold 7.36 electrons, and dxy + dx²−y² − (dxz + dyz)/2 − dz² is +0.25, with z along the axis of Vzz. These counts move charge from anions to cations, so they compare only between sites with like neighbours, and to about 0.03 electron. A positive imbalance makes Vzz more positive, but uneven p orbitals, which aren't counted, often outweigh it.", "The gradient at Ir is less sure than the known error says."]}, "run_times": {"this_property": ["r²SCAN single point with electric field gradients (22 atoms, 128 k-points): 28 s on 4 vCPUs (Intel Xeon).", "r²SCAN single point (22 atoms, 128 k-points): 33 s on 4 vCPUs (AMD EPYC).", "Together these used 4.1 vCPU-minutes."]}}